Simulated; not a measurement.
{"formula": "Ca2Au7Zn", "space_group": "P-4m2", "property": "optical response and colour of a metal", "method": {"name": "r²SCAN", "program": "dft", "known_error": "In our tests on 21 metals, its reflectance near 633 nm missed the measured one by 4 percentage points in the median, but by 19 to 28 in copper, TiN and AuAl₂, and in an earlier test by 38 in VN."}, "notes": ["The spectrum is that of independent particles, without local fields or spin–orbit coupling. The free electrons' damping isn't calculated, but taken as 0.1 eV. The transitions between bands are smeared by 0.1 eV, and their lifetimes, which would smooth peaks and dips, are left out.", "A reflectance is a flat surface's at normal incidence, and the colour is that of its mirror reflection in daylight. They and ε are means over polarisations. The film is free-standing and has that mean ε, and the sunlight is AM1.5G. The sphere is far smaller than the wavelength, and a value for a range is a mean over photon energy.", "r²SCAN puts the filled d bands of Au too high, so any transitions from them begin too low, in a true metal by some tenths of an eV.", "The lowest plasmon is taken as the first energy at which ε₁ rises through zero with an ε₂ under 2, or under 5 if that zero is sharp. The strongest peak of energy loss can lie far higher. Over 8 eV ε₁ often grazes zero, so the plasmon can be many eV wide, and another zero could have counted. Its energy hasn't been tested against measurement."], "values": {"unscreened_plasma_energy_of_free_electrons_eV": 4.89, "least_unscreened_plasma_energy_over_polarisations_eV": 4.64, "polarisation_of_plasmon_and_onset": "along c", "lowest_plasmon_eV": 9.99, "interband_onset_eV": null, "reflectance_percent": {"450 nm": 44, "550 nm": 58, "633 nm": 63, "650 nm": 64}, "permittivity_at_633_nm": {"ε1": -8.1, "ε2": 11}, "interband_ε2": {"0.5 eV": 86, "0.75 eV": 40, "1 eV": 29, "1.25 eV": 20, "1.5 eV": 15, "2 eV": 10, "3 eV": 7.5, "5 eV": 5.4}, "plasmonic_quality_−ε1/ε2_at_633_nm": 0.77, "colour_CIELAB": {"L*": 80, "a*": 1, "b*": 14, "C*": 14}, "sunlight_absorbed_by_an_opaque_piece_percent": 34, "daylight_through_a_10_nm_film_percent": 42, "width_of_hyperbolic_range_eV": 0.0, "absorption_of_a_small_sphere_in_water_um2_per_um3": {"400 to 700 nm": 29, "700 to 1350 nm": 5.3}, "mean_interband_ε2_from_800_to_2500_nm": 32}, "structure": {"cell": {"a": 3.956, "c": 13.3}, "sites": [["Ca", "2g", 0, 0.5, 0.2494], ["Au", "1a", 0, 0, 0], ["Au", "1b", 0.5, 0.5, 0], ["Au", "1c", 0.5, 0.5, 0.5], ["Au", "2g", 0, 0.5, 0.6452], ["Au", "2g", 0, 0.5, 0.8469], ["Zn", "1d", 0, 0, 0.5]], "relaxed_in": "r²SCAN", "starting_structure": "a calculated one from the Alexandria database"}, "ground_state": {"method": "r²SCAN", "program": "dft", "energy_above_hull_meV_per_atom": 72, "magnetic_order": "none"}, "notes_on_the_results": {"notes": ["The free electrons' plasma energy is 4.89 eV (4.6 across c and 5.4 along c). The plasmon is given for light polarised along c, where the crystal conducts best. That polarisation's ε₁ first rises through zero at 3.55 eV, but with an ε₂ of 6.2 that is too damped to count as a plasmon. The lowest zero that is sharp, or has little loss, is the plasmon at 9.99 eV.", "For light polarised along c, the ε₂ of the transitions between bands is already over 1 at 0.3 eV, the lowest energy that is looked at, so no onset is given. A clear window, in which it stays under 1 just above the plasmon, is looked for only where the plasmon lies under 5 eV.", "At 633 nm, by axis, ε is −5.9 + 11i across c and −13 + 10i along c. Depending on the polarisation, it reflects 58% across c and 73% along c, a contrast of 15 points.", "The absorption of a small sphere of it in water has no strong, clear peak between 0.5 and 5 eV, but rises to 80 μm² per μm³ by 5 eV. The sphere's plasmon needs ε₁ near −3.5 and a small ε₂.", "From 3.56 eV to 3.78 eV, ε₁ is negative for one polarisation and positive for another, and that is the widest of several such stretches. But to count as hyperbolic it has to be larger in size than ε₂ in both, and no such range is 0.05 eV wide. Within that stretch it comes nearest at 3.68 eV, where ε is −0.31 + 6.9i across c and 0.10 + 6.6i along c."]}, "run_times": {"this_property": ["r²SCAN single point with independent-particle optics (10 atoms, 288 k-points, 155 bands, k·p interpolation between the k-points): 84 s on 4 vCPUs (AMD EPYC)."]}}